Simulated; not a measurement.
{"formula": "Er2CuGe4O12", "space_group": "P-1", "property": "magnetic ordering temperature, exchange couplings and magnons", "method": {"name": "r²SCAN+U (U = 3 eV on Cu) fit to collinear orders' energies, with a classical Monte Carlo", "program": "Our DFT code and UppASD 6.0.2", "known_error": "Our tests had too few crystals with such spins to give its error."}, "notes": ["These values belong to the calculated collinear order, which may well not be the real one, and another order would have others.", "The couplings are from the energies of collinear orders, with the relaxed crystal held. 14 runs were made, in cells of up to 38 atoms. The k-meshes have 24 to 36 points.", "Without a U, this fit gave KCuF₃ five times its measured temperature, so with spins on Cu its temperatures may be far too high.", "The model leaves out anisotropy, which can hold a collinear order against a small gain.", "The Curie–Weiss temperature is much rougher than an ordering temperature, and can have the wrong sign where couplings compete.", "A coupling's neighbours are the number of such pairs that an atom of its first site has, on average.", "With the same couplings, quantum spins S would have mean-field and Curie–Weiss temperatures (S + 1)/S times as large as these classical ones.", "With a U the couplings and magnons may still be too strong. Classical spins order too low, which can hide that in the temperature.", "The remaining notes are on the crystal's structure and ground state.", "Er is calculated as trivalent, with its 4f electrons held in the core, so their moment and levels are left out. Its PAW file is pslibrary's, regenerated with an added f projector that was set by agreement with VASP.", "In our tests on ten oxides and oxychlorides of divalent Cu, the gap in r²SCAN with a U missed measured ones by 0.4 eV on average, and was from 1.0 too narrow to 0.4 too wide.", "r²SCAN+U can choose the wrong magnetic order, or give one to a crystal that really has none."], "caution": "Some of these results are doubtful; see the notes after them.", "values": {"curie_temperature_without_4f_moments_K": null, "mean_field_temperature_without_4f_moments_K": null, "curie_weiss_temperature_without_4f_moments_K": -0.65, "model_keeps_the_order": false, "magnon_bandwidth_meV": null, "mean_spins_with_what_they_induce_μB": {"Cu": 1.0}, "chief_couplings": [{"pair": "Cu–Cu", "distance_Å": 4.92, "neighbours": 2, "J_meV": 0.0}, {"pair": "Cu–Cu", "distance_Å": 7.14, "neighbours": 2, "J_meV": 0.0}, {"pair": "Cu–Cu", "distance_Å": 7.76, "neighbours": 2, "J_meV": -0.04}, {"pair": "Cu–Cu", "distance_Å": 7.85, "neighbours": 2, "J_meV": 0.0}, {"pair": "Cu–Cu", "distance_Å": 8.24, "neighbours": 2, "J_meV": -0.01}, {"pair": "Cu–Cu", "distance_Å": 8.98, "neighbours": 2, "J_meV": 0.0}, {"pair": "Cu–Cu", "distance_Å": 9.07, "neighbours": 2, "J_meV": -0.02}]}, "structure": {"cell": {"a": 4.924, "b": 7.135, "c": 7.848, "alpha": 66.56, "beta": 87.38, "gamma": 77.67}, "sites": [["Er", "2i", 0.0465, 0.7687, 0.4533], ["Cu", "1a", 0, 0, 0], ["Ge", "2i", 0.4199, 0.3811, 0.793], ["Ge", "2i", 0.4614, 0.164, 0.2245], ["O", "2i", 0.2174, 0.4236, 0.6018], ["O", "2i", 0.2259, 0.065, 0.3904], ["O", "2i", 0.2479, 0.0109, 0.7955], ["O", "2i", 0.2527, 0.7733, 0.1949], ["O", "2i", 0.2671, 0.2998, 0.01], ["O", "2i", 0.4089, 0.6565, 0.7138]], "relaxed_in": "r²SCAN+U (U = 3 eV on Cu)", "starting_structure": "a measured one from the Crystallography Open Database"}, "ground_state": {"method": "r²SCAN+U", "program": "our DFT code", "energy_above_hull_meV_per_atom": 23, "magnetic_order_without_4f_moments": "ferromagnetic", "kind_of_order_is_decided_in_this_method": false}, "notes_on_the_results": {"notes": ["They are fitted to E = −Σ J e·e over pairs of unit vectors, so a positive J favours parallel spins. There are 7 couplings, out to 9.1 Å, which take in those of longer bonds. They have as many terms as there are energies, so nothing tests the fit. The 4f spins of Er are left out, since those electrons are held in the core. So these results are for the other spins alone. In the real crystal the 4f spins couple to those, which can change the order, its temperature and its magnons, most where the other spins' own couplings are weak. One of the orders lies 0.14 meV per spin below the calculated order.", "All of one atom's couplings add up to: Cu −0.17 meV.", "Cooled in UppASD, the model ends in another collinear order, 0.14 meV per spin below this order. In that state the Cu–Cu pairs at 7.76 Å that are parallel in this order have a mean cosine of −1.00, and the Cu–Cu pairs at 9.07 Å that are parallel in this order have a mean cosine of −1.00.", "In a classical Monte Carlo (UppASD) the cooled state orders at 0.22 K, against 0.42 K in mean field. Since that state isn't the collinear order that was calculated, neither of its temperatures is given as a value. In one direction the order has next to no stiffness, so the Monte Carlo's figure depends much on the shape of the sample that was simulated, and isn't given as a value.", "The remaining notes are on the crystal's structure and ground state.", "The magnetic order is undecided, since the lowest states are too close to rank with confidence.", "The gap depends on the order: in r²SCAN+U and on the same k-points, another state, with opposed spins and no net moment, has a gap that is 0.11 eV wider."]}, "run_times": {"this_property": ["Our DFT code, r²SCAN+U single point, 14 runs (38 atoms, spin-polarised): from 18 s (24 k-points) to 36 s (36 k-points) on 16 vCPUs (AMD EPYC), summing to 6.0 min.", "UppASD, classical Heisenberg Monte Carlo temperature scan with the model's ground state (1 spin and 7 couplings per cell, supercells of some thousands of spins): 20 s on 16 vCPUs (Intel Xeon).", "Together these used 1.7 vCPU-hours."]}}